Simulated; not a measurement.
{"formula": "NbPd3", "space_group": "P6_3/mmc", "property": "Bader charges", "method": {"name": "r²SCAN, with Bader's analysis of the density", "program": "our DFT code", "known_error": "In our tests on over 100 crystals, our DFT code's and VASP's mean charges of an element differed by 0.01 e in the median, and by about 0.3 e at most, in perchlorates, where our DFT code's match a calculation with all the electrons."}, "notes": ["A Bader charge is not an oxidation state: in a salt it's usually smaller, and in an alloy it also counts how the atoms share the space.", "Our own script averages the atoms' charges, and gives any maximum of the density on a bond between two like atoms of a non-metal or metalloid to those atoms.", "Electrons between the atoms, as in an electride, count as an atom's unless the density has a maximum there."], "structure": {"cell": {"a": 5.511, "c": 4.653}, "sites": [["Nb", "2c", "1/3", "2/3", 0.25], ["Pd", "6h", 0.832, 0.664, 0.25]], "relaxed_in": "r²SCAN", "starting_structure": "a calculated one from the Alexandria database"}, "values": {"mean_charges_e": {"Nb": 1.5, "Pd": -0.5}, "mean_basin_volumes_Å3": {"Nb": 12.8, "Pd": 16.1}}, "ground_state": {"method": "r²SCAN", "program": "our DFT code", "energy_above_hull_meV_per_atom": 30, "magnetic_order": "none"}, "notes_on_the_results": {"notes": ["The remaining notes are on the crystal's structure and ground state.", "The crystal lies 30 meV per atom above another structure of this formula, one from the Materials Project in space group Pmmn."]}, "run_times": {"this_property": ["Our DFT code, r²SCAN single point with Bader charges (8 atoms, 891 k-points): 16 s on 4 vCPUs (Intel Xeon)."]}}